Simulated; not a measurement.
{"formula": "CsLaZnTe3", "space_group": "Cmcm", "property": "band gap", "method": {"name": "HSE06, without phonons or spin–orbit coupling, but for the values that name the coupling", "program": "dft", "known_error": "In our tests on 150 semiconductors to which it gave 1 to 4 eV, HSE06 missed the measured gap by 0.3 eV on average, and was up to about 1 eV too narrow in ionic ones."}, "notes": ["The change that spin–orbit coupling makes to the gap is from HSE06 made self-consistent with it.", "In our tests on 16 gaps under 4 eV, HSE06 with the coupling was 0.2 eV narrower than measured on average, and it can be 1 eV narrower in an ionic crystal.", "Coordinates of k are in the reciprocal axes of the conventional cell."], "structure": {"cell": {"a": 4.548, "b": 16.606, "c": 12.138}, "sites": [["Cs", "4c", 0, 0.2582, 0.25], ["La", "4a", 0, 0, 0], ["Zn", "4c", 0, 0.5414, 0.25], ["Te", "4c", 0, 0.9426, 0.25], ["Te", "8f", 0, 0.3723, 0.5671]], "relaxed_in": "r²SCAN+rVV10", "starting_structure": "a measured one from the Crystallography Open Database"}, "values": {"band_gap_eV": 2.27, "gap_type": "indirect, but nearly direct", "valence_top_at": "Γ", "conduction_bottom_at": "zone-boundary point k = (0, 1, 0)", "least_direct_gap_eV": 2.29, "least_direct_gap_at": "Γ", "band_gap_with_spin_orbit_eV": 2.03, "least_direct_gap_with_spin_orbit_eV": 2.06}, "measured": ["Measured: band gap 2.12 eV (orthorhombic, approximate)."], "ground_state": {"method": "r²SCAN+rVV10", "program": "dft", "energy_above_hull_meV_per_atom": 0, "band_gap_eV": 1.93, "band_gap_with_spin_orbit_eV": 1.74, "magnetic_order": "none"}, "run_times": {"this_property": ["HSE06 single point with band energies, 2 runs (12 atoms): 20 s (24 k-points, bands at 3 k-points) and 21 s (10 k-points, bands at 1 k-point) on 16 vCPUs (AMD EPYC).", "HSE06+SOC single point with band energies (12 atoms, 10 k-points, bands at 1 k-point): 90 s on 32 vCPUs (AMD EPYC).", "Together these used 59 vCPU-minutes."]}}